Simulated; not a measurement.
{"formula": "Co2Ni5Pt4", "space_group": "C2/m", "property": "magnetic ground state among collinear orders", "method": {"name": "r²SCAN", "program": "dft", "known_error": "On metals of V to Ni other than oxides and halides in our tests, it told rightly whether a magnet has a net moment or is an antiferromagnet in 82 of 96, made strong magnets' net moments 14% too large on average, and gave moments to 13 of 22 that have no magnetic order. Its competing phases and elements may have used any of our builds. Put on one zero, their energies agreed within 0.13 meV per atom in nine of ten, but about one magnetic run in fifty ended in another state."}, "notes": ["The moments are spins alone, and a site's is that within a sphere whose radius is about 0.4 of its atom's shortest bond.", "A label such as Ni1 counts that element's sites, in the structure's order.", "The values with spin–orbit coupling rest on a further run, with no atom moved and the spins started along c. All the others leave it out.", "Moments that are too large can reverse the polarisation's sign, as they do in iron.", "r²SCAN puts the magnetic metals Cr, Fe and Co too low in energy beside many of their compounds, so one that has been made can seem unstable, most of all where that element is among its competing phases.", "In our tests r²SCAN made most magnetic metals' net moments too large, a few by over half. A weak moment can be several times too large, and even a large one may not be real."], "caution": "Some of these results are doubtful; see the notes after them.", "structure": {"cell": {"a": 16.233, "b": 2.648, "c": 6.539, "beta": 91.89}, "sites": [["Co", "4i", 0.0578, 0, 0.3732], ["Ni", "2a", 0, 0, 0], ["Ni", "4i", 0.3163, 0, 0.5467], ["Ni", "4i", 0.3755, 0, 0.8971], ["Pt", "4i", 0.2594, 0, 0.1812], ["Pt", "4i", 0.4256, 0, 0.2789]], "relaxed_in": "r²SCAN", "starting_structure": "a calculated one from the Alexandria database"}, "values": {"magnetic_order": "ferromagnetic", "kind_of_order_is_decided_in_this_method": true, "net_moment_μB_per_formula_unit": 9.48, "magnetisation_T": 0.79, "site_moments_μB": {"Co": 2.17, "Ni1": 0.84, "Ni2": 0.89, "Ni3": 0.91, "Pt1": 0.32, "Pt2": 0.38}, "spin_polarisation_at_fermi_level_percent": -68, "with_spin_orbit": {"sizes_of_spin_moments_μB": {"Co": 2.16, "Ni": 0.88, "Pt": 0.34}, "net_spin_moment_μB_per_formula_unit": 9.4}, "without_it_on_the_same_k_points": {"sizes_of_spin_moments_μB": {"Co": 2.17, "Ni": 0.9, "Pt": 0.35}, "net_spin_moment_μB_per_formula_unit": 9.54}, "list_of_orders": [{"order": "parallel spins", "energy_meV_per_magnetic_atom": 0}, {"order": "spins opposed in none of the Ni2–Ni3 pairs at 2.46 Å, none of the Ni1–Ni3 pairs at 2.49 Å, none of the Co–Co pairs at 2.55 Å and all of the Ni2–Ni2 pairs at 2.58 Å", "energy_meV_per_magnetic_atom": 17.1}, {"order": "spins opposed in none of the Ni2–Ni3 pairs at 2.46 Å, none of the Ni1–Ni3 pairs at 2.49 Å, all of the Co–Co pairs at 2.55 Å and none of the Ni2–Ni2 pairs at 2.58 Å", "energy_meV_per_magnetic_atom": 50}]}, "ground_state": {"method": "r²SCAN", "program": "dft", "energy_above_hull_meV_per_atom": 99}, "notes_on_the_results": {"notes": ["By their coarse meshes of k-points, the list's energies can be several meV off.", "The polarisation is averaged over about 0.1 eV, and is negative since it favours the minority spin.", "This is the lowest state found from 38 collinear starts. The list's distances and energies, per Co or Ni atom, are from rougher runs with fewer k-points, on the structure relaxed from parallel spins. With the two compared states relaxed and with the full k-points, the best other state lies 16.3 meV per Co or Ni atom higher. The list leaves out further states, from +63 up."]}}